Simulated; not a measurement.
{"formula": "Tl3UF7", "space_group": "Cm", "property": "magnetic ground state among collinear orders", "method": {"name": "r²SCAN+U (U = 1 eV on uranium)", "program": "our DFT code", "known_error": "On oxides and halides of Ce and uranium we have tested it on only two measured magnets, which are too few to give its error."}, "notes": ["The moments are spins alone, and a site's is that within a sphere whose radius is about 0.4 of its atom's shortest bond.", "The values with spin–orbit coupling rest on a further run, with no atom moved and the spins started along c. All the others leave it out. A small change in an actinide's spin doesn't show that the coupling matters little.", "The moments on uranium are the spins alone, without the orbital moment, which opposes the spin and is usually as large or larger. The real moments on uranium, and their order, may be quite different, or they may vanish.", "In our tests on UO₂, CeO₂ and CeF₃, the gap in r²SCAN+U was about 1 to 3 eV too narrow (against the measured gaps in Chen and Kaltsoyannis, J. Phys. Chem. C 126, 11426, 2022; Lukens et al., Chemical Science, 2023; and Itoh et al., Journal of Luminescence, 2009).", "With spin–orbit coupling a gap in r²SCAN+U is usually too narrow, so it needn't be nearer the real one than the gap without."], "caution": "Some of these results are doubtful; see the notes after them.", "structure": {"cell": {"a": 8.475, "b": 8.52, "c": 7.043, "beta": 117.89}, "sites": [["Tl", "2a", 0, 0, 0], ["Tl", "4b", 0.0129, 0.2447, 0.4789], ["U", "2a", 0.4629, 0, 0.9444], ["F", "2a", 0.1493, 0, 0.7623], ["F", "2a", 0.3701, 0, 0.1911], ["F", "2a", 0.6008, 0, 0.7414], ["F", "4b", 0.152, 0.3262, 0.1648], ["F", "4b", 0.3724, 0.2294, 0.7565]], "relaxed_in": "r²SCAN+U (U = 1 eV on uranium)", "starting_structure": "a calculated one from the Alexandria database"}, "values": {"magnetic_order": "ferromagnetic", "kind_of_order_is_decided_in_this_method": false, "net_moment_μB_per_formula_unit": 2.0, "magnetisation_T": 0.1, "site_moments_μB": {"U": 1.66}, "with_spin_orbit": {"sizes_of_spin_moments_μB": {"U": 1.56}, "net_spin_moment_μB_per_formula_unit": 1.9}, "without_it_on_the_same_k_points": {"sizes_of_spin_moments_μB": {"U": 1.66}, "net_spin_moment_μB_per_formula_unit": 2.0}, "list_of_orders": [{"order": "spins opposed in all of the U–U pairs at 6.00 Å, all at 6.02 Å and all at 7.04 Å", "energy_meV_per_magnetic_atom": 0.0}, {"order": "parallel spins", "energy_meV_per_magnetic_atom": 0}, {"order": "spins opposed in all of the U–U pairs at 6.00 Å, all at 6.02 Å and none at 7.04 Å", "energy_meV_per_magnetic_atom": 0.2}, {"order": "spins opposed in none of the U–U pairs at 6.00 Å, all at 6.02 Å and all at 7.04 Å", "energy_meV_per_magnetic_atom": 0.2}]}, "ground_state": {"method": "r²SCAN+U", "program": "our DFT code", "energy_above_hull_meV_per_atom": 20}, "repeats": [{"of": "relaxation and ground state", "report": ["VASP relaxed Tl₃UF₇ again in r²SCAN+U, from our DFT code's structure and magnetic order, with VASP's own PAW files. Our DFT code's values are in brackets.", "It has space group Cm, with a = 8.465 Å (8.475 Å), b = 8.524 Å (8.520 Å), c = 7.031 Å (7.043 Å), β = 117.82° (117.89°), and no atom shifted by more than 0.012 Å within the cell.", "Formation energy: −2.872 eV per atom (−2.881).", "Volume: 20.40 Å³ per atom (20.43).", "Gap: 2.03 eV (2.01).", "Net moment: 2.00 μB per formula unit (2.00).", "Largest site moment: 1.70 μB (1.66).", "VASP's U acts within its atomic spheres, on other orbitals than our DFT code's, so the codes differ more than they would without a U. VASP's fitted energies for U and F were matched to our DFT code's results, so the formation energies agree partly by construction.", "The repeat ended in the magnetic order that it was started in.", "VASP can't search for the lowest filling of the f orbitals, so it was started from the one that our DFT code found, and kept that. Started from free atoms instead, it finds the same filling."], "run_times": {"this_calculation": ["The learned potential PET-OMat, finite-difference Hessian to precondition DFT's relaxation (11 atoms): 11 s on 4 vCPUs (AMD EPYC).", "VASP, r²SCAN+U relaxation (11 atoms, 210 k-points, spin-polarised, 4 steps): 50 min on 32 vCPUs (Intel Xeon).", "VASP, r²SCAN+U single point (11 atoms, 210 k-points, spin-polarised): 26 min on 16 vCPUs (Intel Xeon).", "VASP, r²SCAN+U single point with band energies (11 atoms, 210 k-points, bands at 233 k-points, spin-polarised): 21 min on 32 vCPUs (AMD EPYC).", "Together these used 45 vCPU-hours."]}}], "notes_on_the_results": {"notes": ["By their coarse meshes of k-points, the list's energies can be several meV off.", "The lowest orders that were compared lie within 1 meV per magnetic atom of each other, so in this method the crystal would order only below about 10 K, if at all, unless other pairs of spins couple more strongly.", "The magnetic order is undecided, since the lowest states are too close to rank with confidence. One of them has opposed spins and no net moment, and the values are for another.", "This is the lowest state found from nine collinear starts. The list's distances and energies, per U, are from rougher runs with fewer k-points, on the structure relaxed from parallel spins. With the full k-points, and relaxed only where that promised a gain, the best other state lies within 0.1 meV per U of it. The list leaves out further states, from +0.2 up.", "An order of the f orbitals strains the crystal by up to 0.9% and shifts atoms by up to 0.09 Å, which is averaged out in the structure that is given. Before that averaging, U has 7 F at 2.19 to 2.35 Å.", "The electrons with a U may settle in several states, and this is the lowest that a search found in this cell. The orbitals with a U have less symmetry than the starting structure, and the atoms were free to follow. A run that starts from free atoms' orbitals, with high parallel spins, ends instead in another insulating state. That lies 6 meV per atom above the lowest state that a search of the orbitals finds, with both on a starting guess that a learned potential had relaxed and DFT hadn't."]}}